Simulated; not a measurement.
{"formula": "Fe2SnCl8", "space_group": "C2/m", "property": "magnetic ground state among collinear orders", "method": {"name": "r²SCAN+U+rVV10 (U = 2.5 eV on Fe)", "program": "dft", "known_error": "On oxides and halides with a U in our tests, it told rightly whether a magnet has a net moment or is an antiferromagnet in 158 of 184, missed measured ordered moments by 0.3 μB on average, and gave an order to 10 of 11 that really have none. Its competing phases and elements may have used any of our builds. Put on one zero, their energies agreed within 0.13 meV per atom in nine of ten, but about one magnetic run in fifty ended in another state."}, "notes": ["The moments are spins alone, and a site's is that within a sphere whose radius is about 0.4 of its atom's shortest bond.", "A label such as Cl1 counts that element's sites, in the structure's order.", "The values with spin–orbit coupling rest on a further run, with no atom moved and the spins started along c. All the others leave it out.", "In our tests on five chlorides and bromides, the gap in r²SCAN with a U was up to 1.5 eV too narrow."], "caution": "Some of these results are doubtful; see the notes after them.", "structure": {"cell": {"a": 12.748, "b": 7.377, "c": 6.671, "beta": 101.9}, "sites": [["Fe", "4i", 0.1995, 0, 0.666], ["Sn", "2a", 0, 0, 0], ["Cl", "4i", 0.1771, 0, 0.3249], ["Cl", "4i", 0.3708, 0, 0.781], ["Cl", "8j", 0.1115, 0.2301, 0.7736]], "relaxed_in": "r²SCAN+U+rVV10 (U = 2.5 eV on Fe)", "starting_structure": "a calculated one from the Alexandria database"}, "values": {"magnetic_order": "antiferromagnetic", "kind_of_order_is_decided_in_this_method": true, "net_moment_μB_per_formula_unit": 0.0, "site_moments_μB": {"Fe": [3.85, -3.85], "Cl1": [0.11, -0.11], "Cl2": [0.17, -0.17], "Cl3": [0.14, -0.14]}, "with_spin_orbit": {"sizes_of_spin_moments_μB": {"Fe": 3.84, "Cl": 0.14}}, "without_it_on_the_same_k_points": {"sizes_of_spin_moments_μB": {"Fe": 3.84, "Cl": 0.14}}, "list_of_orders": [{"order": "the ground state's order (spins opposed in all of the Fe–Fe pairs at 4.63 Å, all at 5.11 Å and all at 5.73 Å)", "energy_meV_per_magnetic_atom": -17.9}, {"order": "spins opposed in half of the Fe–Fe pairs at 4.63 Å, all at 5.11 Å and half at 5.73 Å", "energy_meV_per_magnetic_atom": -17.1}, {"order": "spins opposed in none of the Fe–Fe pairs at 4.63 Å, all at 5.11 Å and none at 5.73 Å", "energy_meV_per_magnetic_atom": -16.3}, {"order": "spins opposed in all of the Fe–Fe pairs at 4.63 Å, none at 5.11 Å and none at 5.73 Å", "energy_meV_per_magnetic_atom": -15.1}, {"order": "parallel spins", "energy_meV_per_magnetic_atom": 0}]}, "ground_state": {"method": "r²SCAN+U+rVV10", "program": "dft", "energy_above_hull_meV_per_atom": 145}, "notes_on_the_results": {"notes": ["By their coarse meshes of k-points, the list's energies can be several meV off.", "The crystal's relaxation moved far from the starting structure.", "Spins are opposed in all of the Fe–Fe pairs at 4.62 Å and in all at 5.11 Å. The spins form alternating (110) layers, 2.5 to 3.8 Å apart.", "This is the lowest state found from 18 collinear starts. The list's distances and energies, per Fe, are from rougher runs with fewer k-points, on the structure relaxed from parallel spins. With the two compared states relaxed and with the full k-points, this state lies 18.8 meV per Fe below parallel spins. The list leaves out further states, from −15.0 up.", "By our own fit to the orders' energies, the couplings compete. So a non-collinear order, which this search leaves out, may be lower."]}}